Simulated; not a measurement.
{"formula": "BaSrZrS4", "space_group": "I4mm", "property": "dielectric response", "method": {"name": "r²SCAN perturbation theory for the field, and r²SCAN+rVV10 finite displacements for the vibrations, at 0 K", "program": "dft", "known_error": "In our tests against measurements, in r²SCAN, electronic permittivities over 5, in transition metals' compounds, were typically 16% too high (12 crystals)."}, "notes": ["In our tests on crystals that have gaps under 1.5 eV and no Pb or Bi, the electronic permittivity was up to 40% off.", "The indices and the reflectance, at normal incidence, hold well below the gap and above the vibrations, and the polarisability is by Clausius and Mossotti's relation. A single permittivity is a mean over directions, and the single index and the reflectance follow from the mean electronic permittivity. The principal indices are listed lowest first, and the birefringence is their spread.", "Tensors have x along a and y in the plane of a and b, and a Born tensor is that of the atom at its site's listed position, with a row for each direction of the field. An element's sites are numbered in the structure's order.", "The listed frequencies are harmonic, at Γ and transverse, with each degenerate set given once, and a negative one is imaginary. Stability away from Γ wasn't calculated."], "caution": "Some of these results are doubtful; see the notes after them.", "values": {"static_permittivity": null, "electronic_permittivity": 6.47, "ionic_permittivity": null, "refractive_index": 2.54, "principal_refractive_indices": [2.455, 2.588, 2.588], "birefringence": 0.132, "reflectance_below_the_gap": 0.19, "electronic_polarisability_Å3_per_formula_unit": 29.0, "static_permittivity_tensor": null, "electronic_permittivity_tensor": [[6.7, 0, 0], [0, 6.7, 0], [0, 0, 6.03]], "born_charges_e": [{"site": "Ba", "mean": 2.68, "tensor": [[2.51, 0, 0], [0, 2.51, 0], [0, 0, 3.04]]}, {"site": "Sr", "mean": 2.64, "tensor": [[2.51, 0, 0], [0, 2.51, 0], [0, 0, 2.91]]}, {"site": "Zr", "mean": 6.99, "tensor": [[7.76, 0, 0], [0, 7.76, 0], [0, 0, 5.45]]}, {"site": "S1", "mean": -2.85, "tensor": [[-2.24, 0, 0], [0, -2.24, 0], [0, 0, -4.07]]}, {"site": "S2", "mean": -2.92, "tensor": [[-2.23, 0, 0], [0, -2.23, 0], [0, 0, -4.3]]}, {"site": "S3", "mean": -3.27, "tensor": [[-6.02, 0, 0], [0, -2.29, 0], [0, 0, -1.51]]}], "infrared_active_frequencies_cm-1": [-36, 58, 90, 109, 129, 131, 133, 161, 272, 333, 383], "permittivity_that_each_adds": null, "other_optical_frequencies_cm-1": [136], "highest_polar_longitudinal_frequency_cm-1": 455}, "structure": {"cell": {"a": 4.936, "c": 15.425}, "sites": [["Ba", "2a", 0, 0, 0], ["Sr", "2a", 0, 0, 0.2826], ["Zr", "2a", 0, 0, 0.6416], ["S", "2a", 0, 0, 0.4734], ["S", "2a", 0, 0, 0.8065], ["S", "4b", 0, 0.5, 0.1445]], "relaxed_in": "r²SCAN+rVV10", "starting_structure": "a calculated one from the Alexandria database"}, "ground_state": {"method": "r²SCAN+rVV10", "program": "dft", "energy_above_hull_meV_per_atom": 84, "magnetic_order": "none"}, "notes_on_the_results": {"notes": ["The least direct gap is only 1.02 eV in r²SCAN+rVV10, whose gaps are usually too narrow, so the electronic permittivity and the figures that grow with it may be too large. In our tests r²SCAN's ε∞ was 7% above measurement in GaAs, but 29% in Cu₂O, whose band edge has d states.", "The static permittivity is too unsure to count as a result. A vibration at Γ is imaginary, at 36i cm⁻¹, so in r²SCAN+rVV10 the crystal would distort, unless zero-point motion or heat holds it. The ions' response holds only at a minimum. Moving the atoms along the vibration at 36i cm⁻¹ would lower the space group to Cm, or further, depending on how its components are combined. From the electrons and the real vibrations alone, the static permittivity would be 33.1 in the plane of a and b and 18.0 along c, with a mean of 28.1. That leaves out a polar vibration that came out imaginary or at zero, so a real crystal's value may be far higher for a field along that vibration's dipole.", "The lowest optical vibration's kinetic energy is 55% S and 43% Sr, and the highest one's 90% S.", "By site, the lowest vibration's kinetic energy is 43% Sr and 43% S2.", "The remaining notes are on the crystal's structure and ground state.", "At its size, the gap in r²SCAN+rVV10 is typically 20 to 40% too narrow, by our tests, and can be under half the real one."]}, "run_times": {"this_property": ["r²SCAN+rVV10 finite-difference Γ-point phonons with their ground state, 2 runs (7 atoms): 60 s (512 k-points) and 2.4 min (147 k-points) on 16 vCPUs.", "r²SCAN DFPT permittivity and Born charges with their ground state (7 atoms, 147 k-points, 1,176-point k-mesh for the density and further k-points of its own for the field's response): 23 s on 16 vCPUs (AMD EPYC).", "Together these used 60 vCPU-minutes."]}}